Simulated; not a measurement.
{"formula": "Mg8IrGe2", "space_group": "C2/m", "property": "relaxed structure and formation energy", "method": {"name": "r²SCAN", "program": "dft", "known_error": "On alloys and other crystals with few anions or none in our tests, it missed measured formation enthalpies by 0.05 eV per atom and volumes by 1.5% on average. Its competing phases and elements may have used any of our builds. Put on one zero, their energies agreed within 0.13 meV per atom in nine of ten, but about one magnetic run in fifty ended in another state."}, "notes": ["A learned potential took the relaxation's first steps, and DFT finished it. No distortion of lower symmetry was looked for, except any that an order of spins or orbitals brings, so the crystal may be unstable against one.", "The values with spin–orbit coupling rest on a further run, with no atom moved. All the others leave it out.", "The hull is built from a list of measured and predicted phases of these elements, in the same method. Most of those were relaxed by a learned potential and then loosely by DFT, which in a few left the potential's cell as it was.", "In our tests the cohesive energies of 22 transition metals missed by 0.4 eV per atom on average, and a compound carries its elements' errors in proportion.", "The states at the Fermi level are averaged over about 0.1 eV.", "A label such as Mg1 counts that element's sites, in the structure's order.", "The formation energy is relative to hcp Mg, fcc Ir and diamond Ge.", "Our list of phases has no other structure of this formula, so none was compared."], "structure": {"cell": {"a": 15.661, "b": 4.45, "c": 6.666, "beta": 113.76}, "sites": [["Mg", "4i", 0.0957, 0, 0.4333], ["Mg", "4i", 0.1603, 0, 0.9383], ["Mg", "4i", 0.3183, 0, 0.7314], ["Mg", "4i", 0.4751, 0, 0.1964], ["Ir", "2a", 0, 0, 0], ["Ge", "4i", 0.321, 0, 0.3173]], "relaxed_in": "r²SCAN", "before_relaxation": {"source": "a calculated one from the Alexandria database", "space_group": "C2/m", "cell": {"a": 15.671, "b": 4.519, "c": 6.715, "beta": 113.97}, "sites": [["Mg", "4i", 0.0972, 0, 0.432], ["Mg", "4i", 0.16, 0, 0.9356], ["Mg", "4i", 0.3182, 0, 0.7348], ["Mg", "4i", 0.4757, 0, 0.1992], ["Ir", "2a", 0, 0, 0], ["Ge", "4i", 0.3206, 0, 0.3191]]}}, "values": {"formation_energy_eV_per_atom": -0.244, "energy_above_hull_meV_per_atom": 82, "cohesive_energy_eV_per_atom": 2.84, "band_gap_eV": 0.0, "states_at_fermi_level_per_eV_per_atom": 0.21, "unenhanced_sommerfeld_coefficient_mJ_per_K2_per_mol_of_atoms": 0.49, "density_g_per_cm3": 4.15, "volume_Å3_per_atom": 19.33, "magnetic_order": "none", "formation_energy_with_spin_orbit_eV_per_atom": -0.239, "band_gap_with_spin_orbit_eV": 0.0, "states_at_fermi_level_with_spin_orbit_per_eV_per_atom": 0.2, "dimensions_of_bonding": 3, "is_polar": false, "nearest_neighbours_Å": {"Mg–Ir": 2.66, "Mg–Ge": 2.76}, "neighbours": {"Mg1": "1 Ir at 2.66 Å, 2 Ge at 2.77 Å and 7 Mg at 2.93 to 3.45 Å", "Mg2": "1 Ir at 2.70 Å, 3 Ge (1 at 2.76 and 2 at 2.89 Å) and 8 Mg at 2.95 to 3.41 Å", "Mg3": "3 Ge (1 at 2.78 and 2 at 3.04 Å) and 8 Mg at 3.03 to 3.28 Å", "Mg4": "2 Ir at 2.69 Å, 1 Ge at 2.84 Å and 7 Mg at 2.93 to 3.08 Å", "Ir": "8 Mg (2 at 2.66, 4 at 2.69 and 2 at 2.70 Å) [distorted cube]", "Ge": "9 Mg at 2.76 to 3.04 Å [1 more Mg at 3.52 Å]"}, "lowest_mixture_of_other_formulas": [{"formula": "Mg2Ge", "space_group": "Fm-3m", "share_of_atoms": 0.545, "formation_energy_eV_per_atom": -0.351, "structure_is_from": "the Materials Project"}, {"formula": "Mg3Ir", "space_group": "P6_3cm", "share_of_atoms": 0.253, "formation_energy_eV_per_atom": -0.35, "structure_is_from": "the Materials Project"}, {"formula": "Mg44Ir7", "space_group": "F-43m", "share_of_atoms": 0.202, "formation_energy_eV_per_atom": -0.228, "structure_is_from": "the Materials Project"}], "energy_above_that_mixture_meV_per_atom": 82}, "notes_on_the_results": {"notes": ["No moments survive from a start with parallel spins."]}, "run_times": {"relaxation_and_ground_state": ["The learned potential PET-MAD, first guess at the structure, which DFT may not use (11 atoms): 14 s on 4 vCPUs (AMD EPYC).", "r²SCAN single point, 2 runs (11 atoms): 11 s (160 k-points, light settings) and 14 s (48 k-points, spin-polarised) on 4 vCPUs (AMD EPYC).", "r²SCAN single point, 2 runs (11 atoms): 8 s (160 k-points, spin-polarised, light settings) and 13 s (432 k-points) on 16 vCPUs (AMD EPYC).", "r²SCAN relaxation (11 atoms, 200 k-points, 6 steps): 14 s on 16 vCPUs (AMD EPYC).", "r²SCAN single point with band energies (11 atoms, 243 k-points, bands at 282 k-points): 14 s on 16 vCPUs (AMD EPYC).", "r²SCAN single point with density of states (11 atoms, 135 k-points, 1,080-point k-mesh for the density of states): 11 s on 16 vCPUs (AMD EPYC).", "r²SCAN+SOC single point with density of states (11 atoms, 135 k-points, 1,080-point k-mesh for the density of states): 55 s on 16 vCPUs (AMD EPYC).", "Together these used 33 vCPU-minutes."]}}